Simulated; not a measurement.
{"formula": "In12Ga2Sn5", "space_group": "C2/m", "property": "Bader charges", "method": {"name": "r²SCAN, with Bader's analysis of the density", "program": "our DFT code", "known_error": "In our tests on over 100 crystals, our DFT code's and VASP's mean charges of an element differed by 0.01 e in the median, and by about 0.3 e at most, in perchlorates, where our DFT code's match a calculation with all the electrons."}, "notes": ["Sites are numbered by element in the order of the structure's list, and are given only where an element's atoms differ by 0.05 e or more.", "A Bader charge is not an oxidation state: in a salt it's usually smaller, and in an alloy it also counts how the atoms share the space.", "Our own script averages the atoms' charges, and gives any maximum of the density on a bond between two like atoms of a non-metal or metalloid to those atoms.", "Electrons between the atoms, as in an electride, count as an atom's unless the density has a maximum there.", "The values leave out spin–orbit coupling.", "The remaining notes are on the crystal's structure and ground state.", "r²SCAN puts grey tin, the reference for Sn, about 0.1 eV per atom too far below white tin, the metal (against the real difference in Mehl et al., arXiv:2010.07168). So a metal's formation energy can be about 0.1 eV too high for each Sn atom, as our fit to measured intermetallics also finds, with a wide scatter. That changes its energy above the hull only where elemental Sn is a competing phase."], "values": {"mean_charges_e": {"In": 0.11, "Ga": -0.26, "Sn": -0.15}, "charges_of_unlike_sites_e": {"In1": 0.21, "In2": 0.12, "In3": 0.06, "In4": 0.09, "Sn1": -0.19, "Sn2": -0.2, "Sn3": -0.08}, "mean_basin_volumes_Å3": {"In": 26.6, "Ga": 20.3, "Sn": 29.8}}, "structure": {"cell": {"a": 15.967, "b": 7.233, "c": 8.91, "beta": 98.83}, "sites": [["In", "4i", 0.04, 0, 0.1871], ["In", "4i", 0.475, 0, 0.3096], ["In", "8j", 0.1475, 0.2747, 0.4811], ["In", "8j", 0.1617, 0.2098, 0.8789], ["Ga", "4g", 0, 0.3142, 0], ["Sn", "2c", 0, 0, 0.5], ["Sn", "4i", 0.2335, 0, 0.2724], ["Sn", "4i", 0.3472, 0, 0.8428]], "relaxed_in": "r²SCAN", "starting_structure": "a calculated one from the Alexandria database"}, "ground_state": {"method": "r²SCAN", "program": "our DFT code", "energy_above_hull_meV_per_atom": 91, "magnetic_order": "none"}, "run_times": {"this_property": ["Our DFT code, r²SCAN single point with Bader charges (19 atoms, 192 k-points): 31 s on 16 vCPUs (Intel Xeon)."]}}